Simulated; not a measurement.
{"what": "Modifying a surface, as before an etch: added Br, on bare HfN(100)", "coverage": "8 Br atoms in the cell, which is 9.8 per nm², or 1 for each (1×1) cell of the unreconstructed face", "series": "The coverage changes, through 1, 2, 4, 6, 8 and 12 in the cell.", "method": "Plane-wave PAW DFT in our DFT code, with a smooth cutoff centred on 570 eV, a shifted 4×4 mesh, a dipole correction, and Gaussian smearing of 0.2 eV, extrapolated to zero. Slabs and gases were relaxed in r²SCAN+rVV10. RPBE and rev-vdW-DF2 are single points on the r²SCAN+rVV10 structures and lattice, and of those only rev-vdW-DF2 has dispersion. The cell keeps the untreated lattice, so a modified layer can be strained. Energies have no zero-point, thermal or spin–orbit terms, and none is a barrier. Each slab's energy had a search for lower electronic states, spin-polarised ones included. Each gas is the lowest of a few shapes, in each functional's own lowest spin, which needn't be the measured ground state.", "starting_surface": "Hf₃₂N₃₂, over 81.5 Å². The slab was cut from the bulk crystal, with 4 atomic layers. The lowest 2 are held at the bulk's places.", "search": "Basin hopping with short anneals, on the learned potentials PET-MAD-XS and PET-MAD-S (1.6), which have no spin, tried 13,276 structures, with the added atoms on the surface, in its bonds and beneath it. From the lowest, 200 more were tried on another learned potential. The lowest structures on like materials and with other added elements were also tried here, first on a learned potential. The surface's own atoms could move, but none was added or lost. A structure didn't count if a molecule had come off, if two like added atoms had bonded, if one lay among the held atoms, or if it stood over 6 Å above the starting top. DFT calculated 20 of them and relaxed 2, with PET-MAD-S choosing the optimiser's steps. DFT ranked them without spin, apart from the few that had a search for lower states, and then tried 17 of the others again with spin. The lowest in this cell needn't be the real surface's form, nor one that it can reach.", "known_errors": "This surface's values haven't been checked against measurements. On elemental metals, r²SCAN+rVV10 overbound 14 measured adatoms by a mean 12% of their bonds (0.41 eV), and RPBE erred by 5%. Against nine measured enthalpies of reactions among main-group gases, the bare electronic energies were off by a mean 2% (0.16 eV) in r²SCAN+rVV10, 8% in RPBE, 5% in rev-vdW-DF2 and 2% in HSE06. Against four of tungsten's fluorides, which also lack spin–orbit coupling, r²SCAN+rVV10 overbound by a mean 7% (0.9 eV). Removal energies haven't been checked against measurements, and aren't etch rates. They can jump by several eV between coverages, with how well the hole heals. Of about 1,600 whose remaining atoms another calculation also reached, a fifth were over 10% lower with the rest in its lowest known form. RPBE's removal energies can be far below the others'. In one test each on Si, TiN and HfO₂, relaxing the slabs in RPBE at its own volume raised them by 1, 5 and 19% (up to 0.65 eV), which closed under a fifth of that difference. A second search, twice as hard and from another seed, ended over 0.05 eV a cell above or below the first in 3 of 78 plain overlayers, and in 33 of 76 rebuilt layers. Those 33 differed by a median 3% of the mean reaction energy (0.04 eV), and four by over 10%. On the same structures and one k-point, VASP differed from our DFT code by a mean 0.7% in both 173 reaction energies (0.01 eV) and 100 removal energies (0.03 eV).", "doubts": ["Some of these results are doubtful; see the notes after them."], "lowest_structure_in_r²SCAN+rVV10": "The added atoms lie on the surface, and break none of its back bonds.", "reaction_energies_eV (negative is downhill)": [{"reaction": "1/2 Br₂(g) → Br(surface)", "mean_from_the_starting_surface": {"r²SCAN+rVV10": -2.69, "RPBE": -1.8, "rev-vdW-DF2": -2.33}, "methods_on_its_sign": "they agree", "mean_from_6_to_8_in_the_cell": {"r²SCAN+rVV10": -1.74, "RPBE": -0.68, "rev-vdW-DF2": -1.45}}, {"reaction": "Br(g) → Br(surface)", "mean_from_the_starting_surface": {"r²SCAN+rVV10": -3.86, "RPBE": -2.92, "rev-vdW-DF2": -3.57}, "methods_on_its_sign": "they agree"}, {"reaction": "HBr(g) → Br(surface) + 1/2 H₂(g)", "mean_from_the_starting_surface": {"r²SCAN+rVV10": -2.16, "RPBE": -1.33, "rev-vdW-DF2": -1.89}, "methods_on_its_sign": "they agree"}], "taking_off_an_atom": {"about": "The energy to take one atom of the surface into the gas, alone or with ligands from within 5 Å. PET-MAD-S ranked up to 12 unlike atoms that have enough within that reach, mostly with only their own and the nearest others, and DFT relaxed what the easiest of those left behind. That had no further search, so each value is an upper bound on its reaction's energy in this cell. A lone atom was taken from a modified site. Bonds and moves are net changes, since a like atom can drop into the hole. Only these products were tried.", "from_this_surface": [{"leaves_as": "HfBr(g)", "its_unpaired_electrons_in_r²SCAN+rVV10": 1, "energy_eV": {"r²SCAN+rVV10": 7.35, "RPBE": 5.02, "rev-vdW-DF2": 7.22}, "methods_on_the_sign": "they agree", "bonds_cut": {"Hf–N": 5}, "its_ligands": "It had 1 of its 1 ligand already.", "atoms_tried": 2, "largest_move_of_the_rest_Å": 0.32, "doubts": ["Some of these results are doubtful; see the notes after them."], "notes_on_the_results": {"doubts": ["It's magnetic in r²SCAN+rVV10 (1.2 μB over all atoms) but hardly or not at all in RPBE, so that may be r²SCAN's known excess of magnetism."]}}, {"leaves_as": "HfBr₄(g)", "its_unpaired_electrons_in_r²SCAN+rVV10": 0, "energy_eV": {"r²SCAN+rVV10": 2.84, "RPBE": -1.17, "rev-vdW-DF2": 2.45}, "methods_on_the_sign": "they disagree, though the two with dispersion agree", "bonds_cut": {"Hf–N": 5, "Hf–Br": 4}, "net_bonds_gained_by_the_rest": {"Hf–Br": -1}, "its_ligands": "It had 1 of its 4 ligands, and took 3 from other atoms.", "atoms_tried": 2, "largest_move_of_the_rest_Å": 1.61, "doubts": ["Some of these results are doubtful; see the notes after them."], "notes_on_the_results": {"doubts": ["It's magnetic in r²SCAN+rVV10 (1.0 μB over all atoms) but hardly or not at all in RPBE, so that may be r²SCAN's known excess of magnetism."]}}], "from_the_starting_surface": [{"leaves_as": "Hf(g)", "its_unpaired_electrons_in_r²SCAN+rVV10": 2, "energy_eV": {"r²SCAN+rVV10": 8.68, "RPBE": 7.59, "rev-vdW-DF2": 8.72}, "methods_on_the_sign": "they agree", "bonds_cut": {"Hf–N": 5}, "atoms_tried": 1, "largest_move_of_the_rest_Å": 0.16}]}, "the_modified_layer": {"about": "All in r²SCAN+rVV10, as means over each group. For the surface's own atoms, two numbers are the values before and after the modification. Bonds are judged by distance. A back bond joins two of the starting surface's atoms, other than H and terminal groups, and counts as broken once it's 25% longer or another atom has gone into it. ICOHP (more negative for a stronger covalent bond, and not a bond energy) and the bond order ICOBI come from our DFT code's own, still provisional projection, and compare only between bonds of the same elements. Bader's charges are left out where their basins are in doubt. Löwdin's depend on the projection, and show only trends.", "added_atoms": [{"atoms": "4 Br, bonded to 2 Hf", "height_over_those_Å": 2.14, "Bader_charge_e": -0.55, "Löwdin_charge_e": -0.1, "Br–Hf": {"length_Å": 2.672, "ICOHP_eV": -3.36, "ICOBI": 0.6}}, {"atoms": "4 Br, bonded to 1 Hf", "height_over_those_Å": 2.47, "Bader_charge_e": -0.54, "Löwdin_charge_e": -0.16, "Br–Hf": {"length_Å": 2.471, "ICOHP_eV": -5.65, "ICOBI": 1.06}}], "lowest_and_highest_added_atom_over_the_starting_top_Å": [2.43, 2.53], "mean_distance_to_the_nearest_like_added_atom_Å": {"Br": 3.19}, "the_surface's_atoms": [{"atoms": "4 Hf, bonded to 1 Br of the added atoms", "rise_Å": 0.22, "Bader_charge_e": [2.04, 2.25], "change_of_Löwdin_charge_e": 0.07, "back_bonds_an_atom": {"before": 5.0, "kept": 5.0}, "kept_back_bonds": {"to": "N", "length_Å": [2.238, 2.272], "ICOHP_eV": [-4.08, -3.72], "ICOBI": [0.585, 0.509]}}, {"atoms": "4 Hf, bonded to 2 Br of the added atoms", "rise_Å": 0.45, "Bader_charge_e": [2.04, 2.29], "change_of_Löwdin_charge_e": 0.15, "back_bonds_an_atom": {"before": 5.0, "kept": 5.0}, "kept_back_bonds": {"to": "N", "length_Å": [2.238, 2.349], "ICOHP_eV": [-4.08, -3.2], "ICOBI": [0.585, 0.46]}}], "broken_back_bonds_in_the_cell": 0, "the_cell's_net_and_summed_absolute_moments_μB": {"after": [1.33, 1.2], "note": "1.2 of that last sum lies on the held atoms at the slab's back, and not in the modified layer."}}, "levels_eV": {"work_function_before_and_after": {"r²SCAN+rVV10": [2.45, 5.29], "RPBE": [2.22, 5.01], "rev-vdW-DF2": [2.84, 5.34]}, "its_change": {"r²SCAN+rVV10": 2.84, "RPBE": 2.8, "rev-vdW-DF2": 2.5}}, "other_structures": {"others_that_r²SCAN+rVV10_relaxed_to_within_0.01_to_0.2_eV_a_cell": 0, "some_with_other_sites_or_bonds (which needn't be the next lowest)": [{"r²SCAN+rVV10_energy_above_this_one_eV_a_cell": 0.97, "added_atoms": "4 Br bonded to 1 Hf; 4 Br bonded to 2 Hf, with at least one of those over 0.6 Å above it. Broken bonds of the surface's own: 5."}]}, "structure": {"about": "Relaxed in r²SCAN+rVV10, in Cartesian Å, and without its 32 deepest atoms.", "cell": [[9.03, 0.0, 0.0], [0.0, 9.03, 0.0], [0.0, 0.0, 26.0]], "added": ["Br 6.77 2.26 11.38", "Br 0.00 0.00 11.38", "Br 2.26 6.77 11.38", "Br 4.51 4.52 11.38", "Br 1.13 3.39 11.27", "Br 3.39 1.13 11.27", "Br 7.90 5.64 11.27", "Br 5.64 7.90 11.27"], "others": ["Hf 2.26 2.26 9.13", "Hf 6.77 6.77 9.13", "Hf 4.51 0.00 9.13", "Hf 9.03 4.52 9.13", "Hf 2.26 6.77 8.90", "Hf 4.52 4.51 8.90", "Hf 0.00 9.03 8.90", "Hf 6.77 2.26 8.90", "N 2.27 4.52 8.66", "N 4.51 6.76 8.66", "N 4.52 2.27 8.66", "N 6.76 4.51 8.66", "N 0.01 6.78 8.66", "N 2.25 9.02 8.66", "N 6.78 0.01 8.66", "N 9.02 2.25 8.66", "N 0.00 4.51 6.64", "N 6.77 6.77 6.64", "N 4.51 0.00 6.64", "N 2.26 2.26 6.64", "N 2.26 6.77 6.59", "N 4.51 4.51 6.59", "N 0.00 0.00 6.59", "N 6.77 2.26 6.59", "Hf 6.78 4.53 6.51", "Hf 9.02 6.76 6.51", "Hf 0.01 2.27 6.51", "Hf 2.25 4.50 6.51", "Hf 4.53 6.78 6.51", "Hf 6.76 9.02 6.51", "Hf 2.27 0.01 6.51", "Hf 4.50 2.25 6.51"]}, "notes_on_the_results": {"doubts": ["It's magnetic in r²SCAN+rVV10 (1.2 μB over all atoms) but hardly or not at all in RPBE, so that may be r²SCAN's known excess of magnetism."]}, "run_times": ["r²SCAN+rVV10 relaxation of the starting surface in our DFT code, with other functionals' single points (64 atoms): 7,246 s on 16 vCPUs (Intel Xeon).", "r²SCAN+rVV10 relaxations of a gas in our DFT code, with other functionals' single points, 7 runs (1 to 5 atoms): 29 to 3,836 s each on 8 vCPUs (AMD EPYC, AMD EPYC 9755, Intel Xeon).", "relaxations with the treatment undone, on the learned potential PET-MAD-S (1.6): 17 s on 32 vCPUs (AMD EPYC 9755).", "r²SCAN+rVV10 relaxations of the surfaces that products leave behind, in our DFT code, with other functionals' single points, 2 runs (63 to 70 atoms): 1,274 to 4,286 s each on 32 vCPUs (AMD EPYC, Intel Xeon 6975P-C).", "basin hopping on the learned potentials PET-MAD-XS and PET-MAD-S (1.6), 2 runs (72 atoms): 880 to 1,262 s each on 16 vCPUs (AMD EPYC, Intel Xeon).", "random changes to structures, with no calculation: 5 s on 4 vCPUs (Intel Xeon).", "relaxations with a learned potential, and not DFT, 3 runs (72 atoms): 1 to 9 s each on one shared H100.", "r²SCAN+rVV10 relaxations of a coverage's candidates in our DFT code, with other functionals' single points, 2 runs (72 atoms): 6,979 to 9,100 s each on 32 vCPUs (AMD EPYC 9755, Intel Xeon 6975P-C).", "a look for atoms to remove, on the learned potential PET-MAD-S (1.6): 38 s on 32 vCPUs (AMD EPYC 9755)."]}